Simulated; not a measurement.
{"formula": "HfTi2AuN", "space_group": "P4/mmm", "property": "a calculation that gave no result", "of": {"calculation": "magnetocrystalline anisotropy", "settings": {"functional": "r2SCAN", "self-consistent": false}}, "method": {"name": "magnetocrystalline anisotropy, for the crystal as relaxed in r²SCAN", "program": "dft"}, "notes": ["The remaining notes are on the crystal's structure and ground state.", "r²SCAN can give a metal moments that are too large, or that the real one lacks, and can choose the wrong order."], "structure": {"cell": {"a": 4.118, "c": 4.417}, "sites": [["Hf", "1a", 0, 0, 0], ["Ti", "2e", 0, 0.5, 0.5], ["Au", "1c", 0.5, 0.5, 0], ["N", "1b", 0, 0, 0.5]], "relaxed_in": "r²SCAN", "starting_structure": "a calculated one from the Alexandria database"}, "ground_state": {"method": "r²SCAN", "program": "dft", "energy_above_hull_meV_per_atom": 16, "magnetic_order": "antiferromagnetic"}, "notes_on_the_results": {"notes": ["The anisotropy is not settled, since the spins' response to spin–orbit coupling could not be solved."]}, "run_times": {"this_calculation": ["r²SCAN single point with force-theorem magnetic anisotropy, stopped by an error (10 atoms, 405 k-points, spin-polarised): 24 s on 16 vCPUs (AMD EPYC)."]}}